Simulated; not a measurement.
{"formula": "ScRu2Ge2", "space_group": "I4/mmm", "property": "plasma frequency and Fermi velocity", "method": {"name": "r²SCAN", "program": "The DFT code and BoltzTraP2 26.3.1", "known_error": "In our tests on 28 metals, its plasma frequencies missed the measured ones by 13% in the median and were mostly too high, most of all in the magnets Fe and FeSn, at 1.7 and 2.6 times the measured."}, "notes": ["BoltzTraP2 interpolated the bands from 264 irreducible k-points. The sums over the Fermi surface are at 300 K, without spin–orbit coupling. The plasma frequency is Drude's, unscreened. All electrons are taken to have one mean free path λ, which isn't calculated. Correlations that make electrons heavier are left out."], "values": {"plasma_frequency_eV": 4.28, "rms_fermi_velocity_1e5_m_per_s": 4.89, "resistivity_times_mean_free_path_1e-16_ohm_m2": 14.0, "lowest_plasma_frequency_eV": 3.8, "highest_plasma_frequency_eV": 5.12, "resistivity_times_mean_free_path_along_best_axis_1e-16_ohm_m2": 9.92, "resistivity_times_mean_free_path_along_worst_axis_1e-16_ohm_m2": 17.7}, "structure": {"cell": {"a": 4.194, "c": 9.568}, "sites": [["Sc", "2a", 0, 0, 0], ["Ru", "4d", 0, 0.5, 0.25], ["Ge", "4e", 0, 0, 0.3718]], "relaxed_in": "r²SCAN", "starting_structure": "a calculated one from the Open Quantum Materials Database"}, "ground_state": {"method": "r²SCAN", "program": "dft", "energy_above_hull_meV_per_atom": 75, "magnetic_order": "none"}, "notes_on_the_results": {"notes": ["The plasma frequency is 3.80 eV in the ab plane and 5.12 along c, with a root mean square of 4.28. On their own k-mesh, these sums have 0.49 states per eV and atom at the Fermi level.", "The resistivity times λ is 17.7 × 10⁻¹⁶ Ω m² in the ab plane and 9.92 along c, with a harmonic mean of 14.0."]}, "run_times": {"this_property": ["r²SCAN single point with band energies, 3 runs (5 atoms, 512 k-points): from 11 s (bands at 89 k-points) to 19 s (bands at 320 k-points) on 4 vCPUs (Intel Xeon), summing to 47 s.", "BoltzTraP2, band interpolation and Boltzmann transport, 2 runs (5 atoms, 5 bands): 5 s (264 irreducible k-points) and 6 s (89 irreducible k-points) on 4 vCPUs (AMD EPYC).", "Together these used 3.9 vCPU-minutes."]}}